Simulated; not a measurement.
{"formula": "Ag3PdF7", "space_group": "Cm", "property": "surface energy and band edges", "of": {"face": "(1 1 -1)", "terminations": ["F, with AgF at 0.39 Å beneath it as cut", "Ag, with F at 1.06 Å beneath it as cut"]}, "method": {"name": "r²SCAN on a slab", "program": "dft"}, "notes": ["The cut breaks 8.8 Ag–F (2.44 to 2.53 Å) bonds per nm², besides 8.8 Ag–F (2.60 to 2.70 Å) contacts, for the two new faces together.", "The slab's two sides differ, so its energy and stress are their means, and any pair of numbers is in the order of the terminations.", "The slab is bare and stoichiometric. A learned potential (PET-OMat) chose its cut.", "The remaining notes are on the crystal's structure and ground state.", "r²SCAN puts Cu's and Ag's filled d levels too high, so such a compound's gap is typically 1 to 2 eV too narrow, and can close."], "caution": "Some of these results are doubtful; see the notes after them.", "structure": {"cell": {"a": 7.78, "b": 7.771, "c": 5.798, "beta": 118.3}, "sites": [["Ag", "2a", 0, 0, 0], ["Ag", "4b", 0.0012, 0.2366, 0.406], ["Pd", "2a", 0.4944, 0, -0.0852], ["F", "2a", 0.3564, 0, 0.1218], ["F", "2a", 0.6437, 0, 0.7268], ["F", "2a", 0.98, 0, 0.602], ["F", "4b", 0.1586, 0.3161, 0.1444], ["F", "4b", 0.3318, 0.1788, 0.6825]], "relaxed_in": "r²SCAN", "starting_structure": "a calculated one from the Alexandria database", "slab": {"atoms": 55, "thickness_A": 22.6, "surface_cell": {"a": 5.5, "b": 6.52, "gamma": 107.3}}}, "values": {"mean_surface_energy_J_per_m2": null, "ionisation_energy_eV": null, "electron_affinity_eV": null}, "ground_state": {"method": "r²SCAN", "program": "dft", "energy_above_hull_meV_per_atom": 29, "magnetic_order": "none"}, "notes_on_the_results": {"notes": ["As cut, the slab has an electric field inside, from a polar cut or from charge that passes between its sides, and it wasn't relaxed. Another termination of this face needn't have one. Such a field tilts a slab's levels, and makes its energy depend on its thickness. So its figures are unreliable, and none is given as a value.", "The remaining notes are on the crystal's structure and ground state.", "The crystal's relaxation moved far from the starting structure."], "on_the_method": {"known_error": "None applies, since it gives no value."}}, "run_times": {"this_property": ["The learned potential PET-OMat, first guess at the structure, which DFT may not use (11 atoms): 10 s on 4 vCPUs (AMD EPYC).", "The learned potential PET-OMat, screening and relaxations of candidate slabs, 4 runs (at most 128 atoms): from 2.9 min (1 face) to 13 min (13 faces) on 16 vCPUs (AMD EPYC), summing to 24 min.", "r²SCAN single point, 25 runs: from 18 s (22 atoms, 144 k-points) to 13 min (110 atoms, 50 k-points, cell with vacuum) on 16 vCPUs, summing to 56 min.", "r²SCAN single point, 5 runs: from 53 s (11 atoms, 200 k-points) to 69 s (11 atoms, 240 k-points) on 4 vCPUs (Intel Xeon), summing to 5.1 min.", "r²SCAN relaxation in a fixed cell, 6 runs (cell with vacuum): from 37 s (33 atoms, 20 k-points, 8 steps) to 2.2 min (66 atoms, 12 k-points, 4 steps) on 16 vCPUs, summing to 8.0 min.", "r²SCAN single point with band energies, 3 runs (cell with vacuum): from 57 s to 2.0 min (both of those: 44 atoms, 30 k-points, bands at 38 k-points) on 16 vCPUs, summing to 4.8 min.", "r²SCAN single point with band energies, 2 runs (11 atoms, bands at 1 k-point): 21 s (100 k-points) and 26 s (128 k-points) on 4 vCPUs (Intel Xeon).", "HSE06 single point with band energies (11 atoms, 100 k-points, bands at 6 k-points): 23 s on 16 vCPUs (AMD EPYC).", "HSE06 single point, 3 runs (9 k-points, cell with vacuum): from 44 s (33 atoms) to 2.9 min (44 atoms) on 16 vCPUs, summing to 5.4 min.", "Together these used 27 vCPU-hours.", "These runs were for 7 cuts of its faces together."]}}